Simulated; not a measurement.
{"material": "amorphous SiO₂/largely crystalline HfO₂ with an oxide layer of 75% Al and 25% Lu", "family": "dipole layers between amorphous silica and largely crystalline hafnia", "design": {"dopant": "Al", "codopant": "Lu", "share": 25}, "added_cations_1e14_per_cm2": {"Al": 5.44, "Lu": 1.81}, "method": "Learned potentials made this structure. NEP89 quenched the two films, and PET-MAD relaxed them, and then, with every mass set to 25 u, melted the middle of the stack at 5000 K, held it at 3200 K for 4.5 ps, cooled it to 1400 K in 9 ps and then to 100 K, and relaxed it. r²SCAN at 500 eV (PAW, Γ point, dipole correction) then relaxed it for up to 12 steps, towards 0.12 eV/Å. Atoms tagged 0 stayed where the potentials put them, and those tagged 2 moved as one body. The undoped stacks' and crystalline oxides' values were calculated beforehand in the DFT code, with the same PAW files. A threshold shift is the vacuum step of a blank, which is the same stack with a layer of HfO₂, less this stack's.", "check_against_measurements": "This method missed its check: for six elements, differences between mean shifts were 0.32 V off, where 0.25 was allowed and predicting no change gives 0.44. That supports a large change's direction, and not its size. The other quantities are unchecked. Measured with Al alone, in other stacks: +40 mV for each 10¹⁴/cm² (Suarez-Segovia et al., IEEE Electron Device Letters), and +0.12 V for 0.56 nm of its oxide (Zheng et al., IEEE Transactions on Electron Devices, 2022). No measured shift was compared for Lu.", "limits": "There is no silicon channel, gate metal or fixed charge, and the layer was put at the interface by hand. The potentials have no explicit long-range electrostatics. PET-MAD's energies favour large dipoles more than r²SCAN's do, so it probably exaggerates differences between layers. The slab's free faces can set its gap. The melt's height is fixed by an assumed volume for each oxide, which the added thickness mostly repeats.", "note": "This is one small glass. Its step scatters from glass to glass by 0.6 to 1.2 V, depending on the layer, so only the mean of many is a prediction. A state's shares are as the DFT code divides it among the atoms, and another division would give other shares.", "zero_of_the_shifts": "The blank only adds HfO₂ to HfO₂, which should shift nothing, yet its vacuum step lies 0.26 ± 0.05 V from that of the stack with no layer, for an unknown cause. So the zero of these shifts is unsure by about that much, and those from the blank were mostly more negative than the measured ones. This layer's mean shift is negative from the blank and positive from the stack with no layer, so the calculation doesn't show which way it moves a threshold.", "threshold_shift_of_all_cells_V": {"mean": -0.041, "standard_error": 0.077, "cells": 127, "mean_from_the_stack_with_no_layer": 0.223}, "r2SCAN": {"vacuum_step_hafnia_less_silica_eV": 0.444, "slab_gap_eV": 2.524, "highest_filled_state_shares": {"Si": 0.0, "O": 0.94, "Hf": 0.06, "Al": 0.0, "Lu": 0.0}, "lowest_empty_state_shares": {"Si": 0.44, "O": 0.55, "Hf": 0.0, "Al": 0.0, "Lu": 0.0}, "threshold_shift_V": -1.917, "largest_force_left_eV_per_angstrom": 0.105, "dopants": {"Al": {"effective_coordination_number": 3.95, "oxygen_bond_angstrom": 1.778, "share_of_its_oxygens_on_Si": 0.5, "share_of_its_oxygens_on_Hf": 0.33}, "Lu": {"effective_coordination_number": 5.48, "oxygen_bond_angstrom": 2.204, "share_of_its_oxygens_on_Si": 0.33, "share_of_its_oxygens_on_Hf": 0.44}}, "Si_O_Si_bridges": 42, "oxygens_on_one_Si": 11, "O_O_bonds": 0}, "structure_from_the_learned_potentials": {"cell_angstrom": [10.5, 10.5, 29.0], "elements": "Si Si O O O O O Si O O Si O O O Si O O O Si O O Si Si O O O O Si O O O O Si O Si O Si O Si O O O O O Si O Si Si Si O O Si Si O O O O O O Si O O O O O Si O Si Si O Si O O O O Hf O Hf Hf Hf O O O O O O Hf Hf Hf O O O Hf Hf Hf O O O O O Hf O O O O Hf Hf O O Hf O Hf O O O Hf Hf O O O Hf Hf O O Hf O Hf Hf O Hf O Hf O O O O O O O O O O O O O O O O Al O Al Al O Lu Lu O Al O O O Al O O Al", "tags": "00011101010000001100100100011011000111101101111110000000010110110001011022212212211211211212211211212222111122221212121212111122212211111111222211111111111111111111", "positions_angstrom": [[7.484, 8.54, 6.427], [7.099, 0.85, 6.415], [1.597, 6.34, 6.084], [3.935, 7.68, 17.943], [7.384, 4.974, 12.429], [4.868, 2.239, 9.932], [4.735, 9.194, 9.093], [9.888, 9.44, 13.729], [6.748, 2.186, 5.549], [4.796, 0.306, 11.647], [2.865, 2.581, 6.552], [6.34, 3.605, 7.659], [8.898, 7.745, 6.473], [1.711, 3.65, 6.115], [1.023, 4.974, 6.726], [5.766, 0.5, 7.315], [3.676, 4.133, 18.026], [6.944, 3.554, 14.745], [5.43, 6.338, 6.19], [4.28, 2.982, 5.911], [6.465, 2.605, 11.744], [6.027, 9.98, 8.565], [9.657, 0.68, 8.245], [0.215, 4.4, 10.513], [5.428, 6.012, 7.805], [2.886, 7.628, 8.041], [1.308, 4.886, 8.328], [3.207, 10.435, 11.387], [1.659, 6.28, 10.563], [9.919, 5.189, 6.534], [6.619, 0.39, 9.755], [1.601, 4.997, 12.905], [6.574, 5.019, 8.442], [10.076, 2.051, 9.04], [5.82, 3.424, 6.118], [9.909, 1.87, 11.509], [5.853, 1.295, 10.88], [2.773, 9.082, 10.532], [4.18, 5.09, 15.333], [6.456, 7.503, 5.76], [2.572, 1.21, 10.558], [8.343, 3.633, 10.257], [7.07, 8.876, 7.975], [0.829, 9.781, 14.572], [7.052, 4.06, 11.182], [6.237, 4.861, 10.014], [1.743, 4.8, 11.359], [2.364, 9.255, 14.147], [9.203, 0.328, 11.262], [3.097, 2.569, 8.151], [2.08, 8.963, 5.955], [1.762, 10.338, 6.785], [2.645, 7.499, 6.436], [8.332, 1.097, 7.435], [2.472, 10.2, 8.229], [7.482, 9.965, 5.615], [10.321, 6.966, 8.485], [7.768, 0.511, 11.983], [4.007, 6.961, 5.747], [0.663, 5.871, 9.384], [3.411, 9.659, 15.289], [2.395, 1.121, 6.031], [9.368, 10.34, 9.659], [2.763, 3.781, 10.642], [0.201, 0.15, 7.115], [9.241, 6.435, 7.363], [7.943, 5.784, 8.055], [9.781, 2.952, 10.324], [3.154, 8.936, 8.963], [10.099, 9.82, 12.16], [3.296, 2.457, 9.779], [5.884, 4.93, 5.462], [5.553, 4.085, 21.521], [5.555, 7.585, 21.514], [8.081, 0.591, 21.715], [0.078, 7.546, 19.417], [8.078, 7.589, 21.712], [4.296, 0.585, 23.098], [5.321, 0.53, 19.383], [9.546, 4.087, 23.11], [2.826, 7.582, 21.705], [7.442, 6.407, 15.157], [4.142, 9.402, 19.749], [0.306, 0.598, 21.517], [9.455, 5.947, 19.347], [1.194, 4.372, 17.842], [4.298, 4.083, 23.104], [7.942, 2.246, 18.287], [2.776, 9.308, 18.285], [5.586, 2.337, 23.478], [9.278, 0.712, 17.672], [0.302, 4.085, 21.527], [9.546, 7.588, 23.099], [0.001, 3.917, 16.109], [10.393, 4.22, 19.418], [3.147, 2.331, 23.533], [1.433, 9.391, 19.894], [9.401, 2.329, 19.719], [0.338, 9.34, 23.461], [9.079, 8.193, 16.703], [1.715, 9.336, 21.994], [0.304, 7.584, 21.517], [2.83, 0.588, 21.708], [3.148, 9.333, 23.519], [1.482, 5.862, 19.871], [0.063, 0.561, 19.385], [5.309, 4.083, 19.351], [6.806, 0.531, 17.959], [8.397, 5.843, 23.532], [9.55, 0.589, 23.102], [5.557, 0.595, 21.519], [1.711, 2.335, 22.007], [4.214, 3.485, 15.566], [5.586, 9.336, 23.466], [4.149, 0.291, 17.527], [6.962, 5.837, 22.004], [2.558, 2.479, 18.02], [8.078, 4.088, 21.724], [6.796, 7.494, 17.944], [3.148, 5.838, 23.53], [5.43, 7.467, 19.445], [6.965, 9.34, 22.002], [1.424, 2.366, 19.688], [9.531, 7.909, 13.87], [7.876, 9.235, 17.943], [6.696, 2.377, 19.902], [4.295, 7.582, 23.094], [1.71, 5.832, 22.006], [8.399, 9.338, 23.53], [2.762, 5.964, 18.184], [0.337, 5.84, 23.478], [6.962, 2.339, 22.009], [6.315, 3.317, 17.56], [6.564, 5.698, 19.891], [6.716, 9.264, 19.825], [1.434, 0.429, 17.841], [1.408, 2.458, 16.235], [9.415, 9.251, 19.329], [4.151, 2.179, 19.407], [1.416, 7.652, 17.911], [8.399, 2.338, 23.538], [5.586, 5.836, 23.47], [0.338, 2.335, 23.481], [2.827, 4.084, 21.721], [10.44, 5.794, 15.195], [2.611, 5.553, 15.556], [2.616, 10.184, 12.838], [8.961, 10.483, 14.548], [4.973, 10.284, 15.949], [2.12, 7.706, 13.845], [5.79, 2.876, 15.897], [6.212, 7.214, 16.279], [5.932, 1.184, 15.307], [7.696, 1.628, 13.966], [0.064, 0.79, 15.965], [4.128, 5.853, 19.666], [9.108, 7.088, 15.34], [9.213, 3.767, 17.608], [5.027, 5.921, 16.462], [4.965, 5.471, 13.962], [6.702, 5.155, 14.039], [6.102, 8.952, 16.01], [9.501, 2.505, 15.106], [1.522, 6.152, 14.295]]}, "structure_after_r2SCAN": {"cell_angstrom": [10.5, 10.5, 29.0], "elements": "Si Si O O O O O Si O O Si O O O Si O O O Si O O Si Si O O O O Si O O O O Si O Si O Si O Si O O O O O Si O Si Si Si O O Si Si O O O O O O Si O O O O O Si O Si Si O Si O O O O Hf O Hf Hf Hf O O O O O O Hf Hf Hf O O O Hf Hf Hf O O O O O Hf O O O O Hf Hf O O Hf O Hf O O O Hf Hf O O O Hf Hf O O Hf O Hf Hf O Hf O Hf O O O O O O O O O O O O O O O O Al O Al Al O Lu Lu O Al O O O Al O O Al", "tags": "00011101010000001100100100011011000111101101111110000000010110110001011022212212211211211212211211212222111122221212121212111122212211111111222211111111111111111111", "positions_angstrom": [[7.484, 8.54, 6.427], [7.099, 0.85, 6.415], [1.597, 6.34, 6.084], [3.818, 7.17, 17.7], [7.409, 4.84, 12.397], [4.822, 2.192, 9.878], [4.735, 9.194, 9.093], [9.857, 9.104, 13.577], [6.748, 2.186, 5.549], [4.764, 0.251, 11.608], [2.865, 2.581, 6.552], [6.34, 3.605, 7.659], [8.898, 7.745, 6.473], [1.711, 3.65, 6.115], [1.023, 4.974, 6.726], [5.766, 0.5, 7.315], [3.426, 3.555, 17.809], [6.826, 3.237, 14.6], [5.43, 6.338, 6.19], [4.28, 2.982, 5.911], [6.438, 2.503, 11.685], [6.027, 9.98, 8.565], [9.657, 0.68, 8.245], [0.195, 4.334, 10.5], [5.428, 6.012, 7.805], [2.886, 7.628, 8.041], [1.308, 4.886, 8.328], [3.173, 10.369, 11.401], [1.625, 6.221, 10.593], [9.919, 5.189, 6.534], [6.619, 0.386, 9.745], [1.562, 4.762, 12.882], [6.574, 5.019, 8.442], [10.076, 2.051, 9.04], [5.82, 3.424, 6.118], [9.992, 1.75, 11.492], [5.776, 1.261, 10.824], [2.746, 9.039, 10.514], [4.108, 4.741, 15.136], [6.456, 7.503, 5.76], [2.546, 1.164, 10.581], [8.338, 3.511, 10.256], [7.07, 8.876, 7.975], [0.773, 9.434, 14.452], [7.049, 3.953, 11.152], [6.257, 4.809, 10.002], [1.711, 4.717, 11.336], [2.325, 8.959, 14.058], [9.285, 0.212, 11.228], [3.097, 2.569, 8.151], [2.08, 8.963, 5.955], [1.762, 10.338, 6.785], [2.645, 7.499, 6.436], [8.332, 1.097, 7.435], [2.472, 10.2, 8.229], [7.482, 9.965, 5.615], [10.321, 6.966, 8.485], [7.856, 0.382, 11.921], [4.007, 6.961, 5.747], [0.645, 5.852, 9.392], [3.349, 9.285, 15.237], [2.395, 1.121, 6.031], [9.413, 10.284, 9.607], [2.746, 3.744, 10.589], [0.201, 0.15, 7.115], [9.241, 6.435, 7.363], [7.943, 5.784, 8.055], [9.787, 2.876, 10.362], [3.154, 8.936, 8.963], [10.145, 9.609, 12.046], [3.249, 2.408, 9.772], [5.884, 4.93, 5.462], [5.413, 3.569, 21.311], [5.415, 7.07, 21.304], [7.94, 0.076, 21.505], [-0.062, 7.048, 19.23], [7.937, 7.074, 21.502], [4.156, 0.07, 22.888], [5.216, 0.04, 19.23], [9.406, 3.572, 22.9], [2.686, 7.066, 21.495], [7.367, 6.107, 14.991], [4.018, 8.914, 19.475], [0.166, 0.082, 21.307], [9.28, 5.473, 19.218], [0.881, 4.237, 17.574], [4.158, 3.568, 22.894], [7.798, 1.784, 18.098], [2.619, 8.768, 18.06], [5.446, 1.822, 23.268], [9.11, 0.242, 17.488], [0.162, 3.57, 21.317], [9.406, 7.073, 22.889], [-0.13, 3.567, 15.952], [10.251, 3.779, 19.203], [3.007, 1.816, 23.323], [1.318, 8.879, 19.676], [9.276, 1.842, 19.511], [0.198, 8.824, 23.251], [8.984, 7.836, 16.491], [1.574, 8.82, 21.784], [0.164, 7.068, 21.306], [2.69, 0.073, 21.498], [3.007, 8.818, 23.309], [1.34, 5.372, 19.682], [-0.075, 0.085, 19.191], [5.116, 3.59, 19.157], [6.627, 0.064, 17.735], [8.256, 5.328, 23.322], [9.41, 0.074, 22.892], [5.417, 0.08, 21.309], [1.57, 1.82, 21.797], [4.088, 3.13, 15.256], [5.446, 8.821, 23.256], [3.953, 0.02, 17.374], [6.822, 5.322, 21.793], [2.589, 1.742, 17.854], [7.938, 3.573, 21.514], [6.728, 7.02, 17.787], [3.008, 5.323, 23.32], [5.299, 6.941, 19.228], [6.825, 8.824, 21.792], [1.315, 1.82, 19.418], [9.51, 7.563, 13.644], [7.753, 8.8, 17.766], [6.578, 1.86, 19.7], [4.155, 7.067, 22.883], [1.57, 5.317, 21.796], [8.259, 8.823, 23.32], [2.584, 5.448, 17.939], [0.196, 5.324, 23.268], [6.822, 1.824, 21.799], [6.131, 2.844, 17.384], [6.406, 5.187, 19.674], [6.582, 8.801, 19.625], [1.275, -0.126, 17.593], [1.252, 2.102, 16.197], [9.294, 8.767, 19.14], [4.048, 1.706, 19.351], [1.276, 7.166, 17.705], [8.258, 1.822, 23.327], [5.446, 5.321, 23.26], [0.198, 1.82, 23.27], [2.686, 3.569, 21.511], [10.358, 5.477, 15.04], [2.583, 5.284, 15.468], [2.626, 10.01, 12.844], [8.877, 10.078, 14.401], [4.919, 9.942, 15.874], [2.1, 7.418, 13.7], [5.638, 2.53, 15.703], [6.129, 6.811, 16.144], [5.823, 0.827, 15.166], [7.65, 1.296, 13.895], [-0.054, 0.42, 15.833], [3.979, 5.335, 19.41], [9.033, 6.759, 15.129], [9.047, 3.293, 17.406], [5.056, 5.418, 16.278], [4.869, 5.184, 13.765], [6.604, 4.859, 13.947], [5.98, 8.558, 15.933], [9.405, 2.119, 14.908], [1.456, 5.904, 14.254]]}, "run_times": ["melt and quench of 2 cells with the learned potential PET-MAD, 64 runs (164 atoms): 2,126 to 6,002 s each on 4 vCPUs (AMD EPYC, Intel Xeon).", "r²SCAN relaxation, 128 runs (164 atoms): 113 to 1,000 s each on 16 vCPUs (AMD EPYC, Intel Xeon).", "HSE06 single point, 4 runs (164 atoms): 379 to 558 s each on 16 vCPUs (AMD EPYC)."]}